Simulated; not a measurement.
{"formula": "Ag2Sc2TiS6", "space_group": "P-31m", "property": "refractive index and optical absorption", "method": {"name": "r²SCAN by independent particles, moved to HSE06's gap, without excitons, local fields, phonons or spin–orbit coupling", "program": "dft", "known_error": "In our tests on 54 crystals with direct gaps over 1.2 eV, it missed the refractive index measured below the gap by 3% on average, while Abbe numbers were about a quarter too high, and absorption near the edge was often only half the measured."}, "notes": ["The onsets share the error of HSE06's gap. In our tests on nine compounds of Cu with an early transition metal, HSE06 was usually too wide, by 0.3 eV on average, and in two such oxides of Ag it was within 0.25.", "Coordinates of k are in the reciprocal axes of the conventional cell.", "The remaining notes are on the crystal's structure and ground state.", "r²SCAN puts Cu's and Ag's filled d levels too high, so such a compound's gap is typically 0.6 to 1.1 eV too narrow, and can close."], "values": {"refractive_index_at_long_wavelengths": 3.15, "electronic_permittivity": 9.92, "refractive_index_at_589_nm": 3.95, "refractive_index_at_589_nm_by_polarisation": {"across c": 4.14, "along c": 3.61}, "birefringence_at_long_wavelengths": 0.009, "birefringence_at_589_nm": 0.54, "abbe_number": null, "onset_of_direct_absorption_at_1_per_μm_eV": 1.68, "onset_above_band_gap_eV": 0.42, "onset_of_direct_absorption_at_10_per_μm_eV": 1.85, "direct_absorption_at_589_nm_per_μm": 28, "efficiency_of_an_ideal_solar_cell_0.5_μm_thick_by_direct_absorption_percent": 20.0}, "structure": {"cell": {"a": 6.267, "c": 6.348}, "sites": [["Ag", "2c", "1/3", "2/3", 0], ["Sc", "2d", "1/3", "2/3", 0.5], ["Ti", "1b", 0, 0, 0.5], ["S", "6k", 0.3187, 0, 0.2746]], "relaxed_in": "r²SCAN", "starting_structure": "a calculated one from the Alexandria database"}, "ground_state": {"method": "r²SCAN", "program": "dft", "energy_above_hull_meV_per_atom": 18, "magnetic_order": "none"}, "notes_on_the_results": {"notes": ["Every transition is moved up by 0.66 eV, which makes the least direct gap 1.68 eV, as in HSE06. The band gap in HSE06 is 1.26 eV, and without phonons nothing is absorbed between the two.", "The transition across r²SCAN's least direct gap, at a point near k = (0.33, 0.33, 0.19), is weak: its Kane energy 2|p|²/m is 0.67 eV, as a mean over polarisations (0.00 across c and 2.0 along c). The first transition at that point whose mean Kane energy is 1 eV or more lies 1.32 eV higher.", "The polarisations' onsets lie close together: their spread, from where one reaches 1 per μm to where all do, is 0.03 eV.", "Up to 9 eV, the mean ε₂, smoothed, has peaks of 11 at 2.2 eV, 8.5 at 3.9 eV and 8.3 at 5.6 eV.", "Light of 589 nm lies above the direct gap, so the index there is the real part of a complex one, which we haven't tested and which can change fast with the wavelength. The mean index doesn't rise from 656 nm to 486, where it is 4.43 and 3.02, so it has no Abbe number.", "Sunlight (AM1.5G) offers 37.1 mA/cm² above the band gap of 1.26 eV, of which a film 500 nm thick on a mirror, with no reflection at its front, absorbs 22.8 by direct transitions. With only the radiative loss of a perfect absorber with that gap, a film's efficiency would be 20.0%. With so indirect a gap a real film also absorbs with a phonon's help, as silicon does, and could be far more efficient."]}, "run_times": {"this_property": ["HSE06 single point with band energies (11 atoms, 81 k-points, bands at 8 k-points): 32 s on 16 vCPUs (AMD EPYC).", "r²SCAN single point with independent-particle optics, 2 runs (11 atoms, 192 k-points): 20 s (1 k-point for the optics, 31 empty bands) and 5.0 min (58 empty bands) on 4 vCPUs (AMD EPYC).", "Together these used 30 vCPU-minutes."]}}